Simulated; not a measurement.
{"formula": "Sc7Al", "space_group": "Fm-3m", "property": "orbital make-up of the electronic states", "method": {"name": "r²SCAN, with Löwdin's projections of the states", "program": "our DFT code", "known_error": "In our tests on 61 crystals, our DFT code and VASP agreed within 0.05 eV on a centre and 1 point on a share nine times in ten, but another choice of orbitals often changes a share by 10 to 60% of itself, and typically moves a centre by 0.1 eV, or by 0.3 for an early metal's d and 0.7 for a metal's p."}, "notes": ["Our DFT code projects the states on free atoms' orbitals, made orthogonal by Löwdin's method, and our own script averages over energy, so counts and shares are approximate.", "A shell's centre is the mean energy of the middle 80% of its filled states, over all its element's atoms, and its marks are the means around their 10% and 90% points. Its count includes its share of the bonds, so a formally empty shell has one too.", "Energies are from the Fermi level, and states are counted down to −17 eV. A shell may have gaps between its marks, so its centre is a mean and needn't be a level. Weight in a distant band can pull a mark far out, and the centre too.", "Densities of states are of both spins, and are converged to about 5%, except beside narrow peaks and in dips. Those at the Fermi level are averaged over about 0.1 eV, so beside a steep edge they take in its tail.", "The rest of the states lies in shells that aren't named, such as most elements' outer s, or in no orbital, as between the atoms. Most metals' empty p shells aren't projected on, so their neighbours' counts and shares take in part of that weight.", "The d shell of Sc is wide enough to take in part of the neighbours' states, so its weight in the filled states and at the Fermi level can be too high."], "structure": {"cell": {"a": 9.093}, "sites": [["Sc", "4a", 0, 0, 0], ["Sc", "24d", 0, 0.25, 0.25], ["Al", "4b", 0.5, 0.5, 0.5]], "relaxed_in": "r²SCAN", "starting_structure": "a calculated one from the Alexandria database"}, "values": {"filled_shells": {"Sc 3d": {"electrons_per_atom": 1.8, "centre_eV": -0.89, "lower_mark_eV": -2.3, "upper_mark_eV": -0.2}, "Al 3p": {"electrons_per_atom": 2.9, "centre_eV": -1.91, "lower_mark_eV": -3.6, "upper_mark_eV": -0.5}}, "states_at_the_fermi_level_per_eV_per_atom": 0.85, "mean_states_per_eV_per_atom_in_ranges_from_the_fermi_level": {"−1.5 to 0 eV": 1.07, "−0.3 to 0 eV": 1.4, "0 to 0.3 eV": 1.15, "0 to 1.5 eV": 1.46}, "shares_at_the_fermi_level_percent": {"Sc 3d": 87, "Al 3p": 2, "the rest": 10}, "states_at_the_fermi_level_per_eV_per_atom_of_its_element": {"Sc 3d": 0.84, "Al 3p": 0.16}}, "ground_state": {"method": "r²SCAN", "program": "our DFT code", "energy_above_hull_meV_per_atom": 110, "magnetic_order": "none"}, "notes_on_the_results": {"notes": ["Within 1.5 eV of the Fermi level the density of states, per eV and atom and averaged over about 0.1 eV, is highest (2.22) at +0.35 eV. It stays above half of that from +0.18 to +1.43 eV. Within 1.5 eV of the Fermi level it is lowest (0.69) at −1.00 eV."]}, "run_times": {"this_property": ["Our DFT code, r²SCAN single point with density of states (8 atoms, 7×7×7 k-mesh, 13×13×13 k-mesh for the density of states): 34 s on 4 vCPUs (Intel Xeon)."]}}